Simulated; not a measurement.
{"formula": "Sr3Zn8Al3", "space_group": "Immm", "property": "optical response and colour of a metal", "method": {"name": "r²SCAN", "program": "dft", "known_error": "In our tests on 21 metals, its reflectance near 633 nm missed the measured one by 4 percentage points in the median, but by 19 to 28 in copper, TiN and AuAl₂, and in an earlier test by 38 in VN."}, "notes": ["The spectrum is that of independent particles, without local fields or spin–orbit coupling. The free electrons' damping isn't calculated, but taken as 0.1 eV. The transitions between bands are smeared by 0.1 eV, and their lifetimes, which would smooth peaks and dips, are left out.", "A reflectance is a flat surface's at normal incidence, and the colour is that of its mirror reflection in daylight. They and ε are means over polarisations. The film is free-standing and has that mean ε, and the sunlight is AM1.5G. The sphere is far smaller than the wavelength, and a value for a range is a mean over photon energy.", "The lowest plasmon is taken as the first energy at which ε₁ rises through zero with an ε₂ under 2, or under 5 if that zero is sharp. The strongest peak of energy loss can lie far higher. Over 8 eV ε₁ often grazes zero, so the plasmon can be many eV wide, and another zero could have counted. Its energy hasn't been tested against measurement."], "values": {"unscreened_plasma_energy_of_free_electrons_eV": 4.03, "least_unscreened_plasma_energy_over_polarisations_eV": 2.98, "polarisation_of_plasmon_and_onset": "along a", "lowest_plasmon_eV": 11.95, "interband_onset_eV": null, "reflectance_percent": {"450 nm": 68, "550 nm": 67, "633 nm": 68, "650 nm": 68}, "permittivity_at_633_nm": {"ε1": -13, "ε2": 23}, "interband_ε2": {"0.5 eV": 84, "0.75 eV": 65, "1 eV": 62, "1.25 eV": 36, "1.5 eV": 32, "2 eV": 22, "3 eV": 10, "5 eV": 4.1}, "plasmonic_quality_−ε1/ε2_at_633_nm": 0.54, "colour_CIELAB": {"L*": 86, "a*": 1, "b*": 0, "C*": 1}, "sunlight_absorbed_by_an_opaque_piece_percent": 30, "daylight_through_a_10_nm_film_percent": 20, "width_of_hyperbolic_range_eV": 0.0, "absorption_of_a_small_sphere_in_water_um2_per_um3": {"400 to 700 nm": 14, "700 to 1350 nm": 3.7}, "mean_interband_ε2_from_800_to_2500_nm": 54}, "structure": {"cell": {"a": 4.381, "b": 9.757, "c": 13.24}, "sites": [["Sr", "2a", 0, 0, 0], ["Sr", "4i", 0, 0, 0.298], ["Zn", "8l", 0, 0.2813, 0.1304], ["Zn", "8l", 0, 0.3541, 0.3353], ["Al", "2d", 0.5, 0, 0.5], ["Al", "4h", 0, 0.2028, 0.5]], "relaxed_in": "r²SCAN", "starting_structure": "a calculated one from the Alexandria database"}, "ground_state": {"method": "r²SCAN", "program": "dft", "energy_above_hull_meV_per_atom": 58, "magnetic_order": "none"}, "notes_on_the_results": {"notes": ["The free electrons' plasma energy is 4.03 eV (5.1 along a, 3.0 along b and 3.7 along c). The plasmon is given for light polarised along a, where the crystal conducts best. With the transitions between bands, the lowest plasmon lies at 11.95 eV, where that polarisation's ε₁ rises through zero and ε₂, with the free electrons' part, is 0.51.", "For light polarised along a, the ε₂ of the transitions between bands is already over 1 at 0.3 eV, the lowest energy that is looked at, so no onset is given. A clear window, in which it stays under 1 just above the plasmon, is looked for only where the plasmon lies under 5 eV.", "At 633 nm, depending on the polarisation, it reflects 67% along a, 72% along b and 65% along c, a contrast of 7 points.", "The absorption of a small sphere of it in water has no strong, clear peak between 0.5 and 5 eV, but rises to 131 μm² per μm³ by 5 eV. The sphere's plasmon needs ε₁ near −3.5 and a small ε₂.", "From 0.3 eV, the lowest energy that is looked at, to 0.64 eV, ε₁ is negative for one polarisation and positive for another, and that is the widest of several such stretches. But to count as hyperbolic it has to be larger in size than ε₂ in both, and no such range is 0.05 eV wide. Within that stretch it comes nearest at 0.42 eV, where ε is −133 + 108i along a, 24 + 118i along b and −43 + 113i along c."]}, "run_times": {"this_property": ["r²SCAN single point with independent-particle optics (14 atoms, 288 k-points, 144-point k-mesh for the optics, 165 bands, k·p interpolation between the k-points): 44 s on 16 vCPUs (AMD EPYC)."]}}